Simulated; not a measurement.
{"formula": "Hf3Ni2Cu", "space_group": "Cmmm", "property": "plasma frequency and Fermi velocity", "method": {"name": "r²SCAN", "program": "The DFT code and BoltzTraP2 26.3.1", "known_error": "In our tests on 28 metals, its plasma frequencies missed the measured ones by 13% in the median and were mostly too high, most of all in the magnets Fe and FeSn, at 1.7 and 2.6 times the measured."}, "notes": ["BoltzTraP2 interpolated the bands from 860 irreducible k-points. The sums over the Fermi surface are at 300 K, without spin–orbit coupling. The plasma frequency is Drude's, unscreened. All electrons are taken to have one mean free path λ, which isn't calculated. Correlations that make electrons heavier are left out."], "values": {"plasma_frequency_eV": 4.79, "rms_fermi_velocity_1e5_m_per_s": 3.99, "resistivity_times_mean_free_path_1e-16_ohm_m2": 8.93, "lowest_plasma_frequency_eV": 4.52, "highest_plasma_frequency_eV": 5.25, "resistivity_times_mean_free_path_along_best_axis_1e-16_ohm_m2": 7.46, "resistivity_times_mean_free_path_along_worst_axis_1e-16_ohm_m2": 10.4}, "structure": {"cell": {"a": 4.493, "b": 13.487, "c": 3.178}, "sites": [["Hf", "2a", 0, 0, 0], ["Hf", "4i", 0, 0.3303, 0], ["Ni", "4j", 0, 0.1618, 0.5], ["Cu", "2c", 0.5, 0, 0.5]], "relaxed_in": "r²SCAN", "starting_structure": "a calculated one from the Alexandria database"}, "ground_state": {"method": "r²SCAN", "program": "dft", "energy_above_hull_meV_per_atom": 106, "magnetic_order": "none"}, "notes_on_the_results": {"notes": ["The plasma frequency is 5.25 eV along c, 4.55 along a and 4.52 along b, with a root mean square of 4.79. On their own k-mesh, these sums have 0.89 states per eV and atom at the Fermi level.", "The resistivity times λ is 7.46 × 10⁻¹⁶ Ω m² along c, 9.47 along a and 10.4 along b, with a harmonic mean of 8.93."]}, "run_times": {"this_property": ["r²SCAN single point with band energies, 3 runs (6 atoms, 432 k-points): from 18 s (bands at 149 k-points) to 30 s (bands at 320 k-points) on 4 vCPUs (AMD EPYC), summing to 72 s.", "r²SCAN single point with band energies, 2 runs (6 atoms, 432 k-points): 8 s (bands at 342 k-points) and 10 s (bands at 860 k-points) on 16 vCPUs (AMD EPYC).", "BoltzTraP2, band interpolation and Boltzmann transport, 3 runs (6 atoms, 6 bands): from 5 s (342 irreducible k-points) to 8 s (860 irreducible k-points) on 4 vCPUs (Intel Xeon), summing to 19 s.", "Together these used 11 vCPU-minutes."]}}